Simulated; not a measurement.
{"step": "chain-C6* → CCCC* + C2*", "abbreviations": {"chain-C6": "a chain of bare carbon atoms, C6"}, "face": "NiSi(111)", "about": "Part of a survey of atoms and small clusters of C, B, Si and P, some with N or O, which a precursor or co-reactant might leave in the thermal atomic layer deposition of NiSi on itself. The slab was cut from the crystal at rev-vdW-DF2's lattice (a = 5.156, b = 3.364, c = 5.600 Å), and is 8.2 Å thick, with its lowest 57% of atoms held and Ni and Si outermost. In rev-vdW-DF2 it had the lowest surface energy, by only 1 to 3%, of 39 endings of 9 low-index faces that aren't polar, each in its smallest cell, at chemical potentials midway between those of the film's equilibria with its two neighbouring solids. In rev-vdW-DF2's tests of this slab with Cl, CO and an adatom, a finer k-mesh than the energies' moved an energy of adsorption by up to 0.01 eV (0.8%), a wider cell (where the site was the same) by 0.009 eV (0.7%), and more held layers by 0.03 eV (2.3%), where the percentages are of those energies' mean size.", "method": "Plane-wave PAW DFT in our DFT code. rev-vdW-DF2 made the structures and vibrations, from starts that learned potentials proposed, and r²SCAN+rVV10, optB88-vdW and RPBE are single points on those structures. optB88-vdW is close kin to rev-vdW-DF2, so their agreement shows little, and RPBE has no dispersion, so it binds large fragments too weakly. A star marks what is adsorbed. Each fragment is alone in its cell on a clean face, where a film that grows is crowded and rough. Energies are electronic, with no zero-point energy unless they say so. The slab is Ni42Si48, with its lowest 51 atoms held, in a cell of 1.16 nm² by 22.5 Å, with a dipole correction. Its k-mesh is 2×2 shifted for structures and 3×3 shifted for energies, which are extrapolated from a Gaussian smearing of 0.2 eV. Each energy had a search for lower electronic states. rev-vdW-DF2's also tested for a magnet, and the other methods have spin only where it found one. Wavenumbers are with the slab held still, so by the reduced mass the stretch of a bond to one of its atoms is too low, by up to about half where that atom is much the lighter. Reactants and products are each at their lowest found, and apart, from runs that aren't among those timed here. Atoms count as bonded within 1.22 times the sum of their covalent radii plus 0.1 Å, and hollows of different stacking aren't told apart.", "search": "The learned potential PET-MAD began 18 scans and 40 guesses with the bonds half made, and refined the lowest, which it also tried at 24 other places. Another learned potential climbed from 32 copies of the lowest tops. DFT tried 3 of the lowest paths, and a lower one may exist. Moves between sites and conformers are taken to be faster than the step. One calculator jumped between all these structures, which is the likely cause of any warning on its trajectory's energy.", "known_errors": ["Against 15 barriers of small molecules on Ru, Rh, Ir and NiAl, derived from measurements (three are those of functionals that match molecular beams, one of them RPBE), the mean absolute error was 0.41 eV (46% of the mean size) in rev-vdW-DF2, 0.50 (55%) in r²SCAN+rVV10, 0.35 (39%) in optB88-vdW and 0.16 (18%) in RPBE. On average rev-vdW-DF2 put the 7 from the gas 0.56 eV (77%) too low, the 5 splittings on the surface 0.29 eV (31%) too low and the 3 recombinations 0.28 eV (22%) too high. In rev-vdW-DF2, 29 differences between them of over 0.2 eV (0.87 on average) were 58% off, and 86% had the right sign. So rev-vdW-DF2 missed our pass mark (0.2 eV and 25%, with differences under 50% off and 85% right in sign). RPBE met it. Trends between faces are barely tested. No measured case had a halogen, a precursor or a large ligand, or was on Mo or a silicide.", "No measured case had B, Si, P, a bare cluster or a C–C scission, and the error in an energy of formation grows with each atom.", "A random 162 steps were searched again on PET-MAD alone, about three times as hard and from another seed. In rev-vdW-DF2 its top was over 0.1 eV lower (about 14% of a typical barrier) in 24, and that much higher in 11. Only 10 of the lower ones were converged saddles that lead to the products, and those were at most 0.5 eV lower.", "As a test of the program alone, VASP made r²SCAN+rVV10 single points on the same structures for 1099 steps of smaller fragments without spin. Its barriers differed from our DFT code's by a mean 0.004 eV (0.6% of their mean size), and by at most 0.03."], "outcome": "The top is a saddle that was converged on DFT's forces, with a negative curvature along its mode. DFT relaxations from its two sides gave the structures before and after it. Those could stop at 0.05 eV/Å, so either may be a shelf and no true minimum.", "top_above_the_reactants_eV": {"rev-vdW-DF2": 1.28, "r²SCAN+rVV10": 1.41, "optB88-vdW": 1.37, "RPBE": 1.1, "range": "0.31 eV, 24% of their mean size (0.13 eV without RPBE)"}, "reaction_energy_eV": {"rev-vdW-DF2": -0.39, "r²SCAN+rVV10": -0.35, "optB88-vdW": -0.3, "RPBE": -0.41, "range": "0.11 eV, 30% of their mean size (0.09 eV without RPBE)", "signs": "agree"}, "rates": {"about": "By transition-state theory, at kT/h over the highest in free energy of the top and the two sides, with no tunnelling, diffusion or count of equivalent paths. Where two fragments meet, a constant is per site, and is to be multiplied by both coverages. The adsorbate's atoms vibrate harmonically on a rigid slab, with imaginary modes and those under 50 cm⁻¹ raised to that, which understates the entropy of what is loosely bound.", "°C": [200, 300, 400], "forward": {"rev-vdW-DF2_zero_point_change_to_the_top_eV": -0.09, "rev-vdW-DF2_prefactor_over_the_top_at_300_°C_per_s": "1.5e+13", "log10_rate_constant_per_s": {"rev-vdW-DF2": [0.4, 2.7, 4.3], "r²SCAN+rVV10": [-1.0, 1.6, 3.4], "optB88-vdW": [-0.5, 2.0, 3.7], "RPBE": [2.3, 4.3, 5.7], "range": [3.3, 2.7, 2.3], "range_without_RPBE": [1.4, 1.1, 0.9]}}, "backward": {"rev-vdW-DF2_zero_point_change_to_the_top_eV": -0.05, "rev-vdW-DF2_prefactor_over_the_top_at_300_°C_per_s": "1.9e+13", "log10_rate_constant_per_s": {"rev-vdW-DF2": [-4.1, -1.0, 1.2], "r²SCAN+rVV10": [-5.1, -1.8, 0.5], "optB88-vdW": [-4.0, -0.9, 1.2], "RPBE": [-2.4, 0.4, 2.4], "range": [2.7, 2.2, 1.9], "range_without_RPBE": [1.1, 0.9, 0.7]}}}, "in_rev-vdW-DF2": {"apart": {"chain-C6*": "C to 1 Ni and 2 Si; C to 1 Ni and 1 Si (×3); C to 2 Ni; C to 2 Ni and 1 Si", "C2*": "C to 1 Ni and 2 Si (×2)", "CCCC*": "C to 1 Ni and 2 Si; C to 1 Ni and 1 Si (×2); C to 1 Si"}, "along_the_path": {"before": {"eV_against_the_top_on_the_structures_mesh": -1.21, "parting_C2–C3_Å": 1.42, "bonded": "C to 2 Ni and 1 Si; C to 1 Ni; C to 1 Si (×2); C to 1 Ni and 1 Si; C to 1 Ni and 2 Si"}, "top": {"eV_against_the_top_on_the_structures_mesh": 0.0, "parting_C2–C3_Å": 2.31, "bonded": "C to 2 Ni and 1 Si; C to 2 Ni; C to 1 Ni and 1 Si (×2); C to 1 Si; C to 1 Ni and 2 Si"}, "after": {"eV_against_the_top_on_the_structures_mesh": 0.0, "parting_C2–C3_Å": 2.37, "bonded": "C to 2 Ni and 1 Si; C to 2 Ni; C to 1 Ni and 1 Si (×2); C to 1 Si; C to 1 Ni and 2 Si"}}, "at_the_top": {"bonds_to_the_slab_Å": {"C1–Si(s)": [1.81], "C1–Ni(s)": [2.07, 2.13], "C2–Ni(s)": [2.12, 2.26], "C3–Si(s)": [1.85], "C3–Ni(s)": [1.99], "C4–Si(s)": [1.84], "C5–Si(s)": [1.85], "C5–Ni(s)": [2.22], "C6–Si(s)": [1.87, 1.97], "C6–Ni(s)": [2.22]}, "own_bonds_Å": {"C1–C2": 1.31, "C3–C4": 1.38, "C4–C5": 1.46, "C5–C6": 1.41}, "bader_charge_e": -4.84, "bader_charges_e": {"C1": -1.13, "C2": -0.16, "C3": -0.84, "C4": -0.69, "C5": -0.73, "C6": -1.3}, "work_function_eV": {"clean": 4.92, "with_it": 5.29}, "d_band_centre_of_the_bonded_atoms_when_clean_eV": -2.04, "largest_move_of_a_slab_atom_Å": 0.7, "wavenumbers_cm-1": "172 262 281 321 327 350 391 453 467 496 531 641 716 746 1009 1295 1317 1595", "structure_Å": "C1 0.00 0.00 1.04; C2 1.19 -0.24 1.51; C3 2.51 -1.83 0.46; C4 3.18 -3.01 0.66; C5 2.47 -4.26 0.37; C6 2.76 -5.64 0.40; Ni(s) 0.69 -1.53 -0.28; Si(s) -1.27 0.44 -0.18; Ni(s) 1.32 1.05 -0.17; Si(s) 3.10 -0.32 -0.42; Si(s) 4.78 -3.02 -0.26; Ni(s) 3.59 -4.77 -1.47; Si(s) 0.97 -3.71 -0.57; Si(s) 1.32 -6.84 -0.18; Si(s) 4.48 -6.28 0.09"}}, "doubts": ["Some of these results are doubtful; see the notes after them."], "notes_on_the_results": {"doubts": ["chain-C6* moves an atom of the slab by 1.08 Å, so it doesn't simply lie on the face as that was cut.", "On a rigid slab the saddle has no imaginary mode, so its lowest one is left out of the rates."]}, "run_times": ["a search for a fragment's poses with the learned potential PET-MAD (96 atoms): 599 s on 16 vCPUs (Intel Xeon).", "a search for a step's saddles with the learned potential PET-MAD (96 atoms): 1,004 s on 16 vCPUs (Intel Xeon).", "rev-vdW-DF2 search for a saddle and its ends in our DFT code, with the learned potential PET-MAD choosing the steps, 2 runs (96 atoms): 398 to 540 s each on 16 vCPUs (AMD EPYC).", "rev-vdW-DF2 relaxation of a slab in our DFT code (90 atoms): 40 s on 16 vCPUs (AMD EPYC).", "rev-vdW-DF2 single point on a slab in our DFT code, with a search for lower electronic states, 3 runs (90 to 96 atoms): 17 to 308 s each on 16 vCPUs (AMD EPYC).", "r²SCAN+rVV10 single point on a slab in our DFT code, with a search for lower electronic states, 2 runs (90 to 96 atoms): 106 to 149 s each on 16 vCPUs (AMD EPYC).", "optB88-vdW single point on a slab in our DFT code, with a search for lower electronic states, 2 runs (90 to 96 atoms): 37 to 104 s each on 16 vCPUs (AMD EPYC, Intel Xeon).", "RPBE single point on a slab in our DFT code, with a search for lower electronic states, 2 runs (90 to 96 atoms): 27 to 50 s each on 16 vCPUs (AMD EPYC, Intel Xeon).", "searches for saddles and their ends with a learned potential, and not DFT (96 atoms): 36 s on one shared H100.", "rev-vdW-DF2 force constants of an adsorbate by finite differences in our DFT code (96 atoms): 444 s on 16 vCPUs (AMD EPYC)."]}